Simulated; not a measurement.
{"formula": "K5Na3Cl8", "space_group": "R-3m", "property": "relaxed structure and formation energy", "method": {"name": "r²SCAN+rVV10", "program": "dft"}, "notes": ["A learned potential took the relaxation's first steps, and DFT finished it. No distortion of lower symmetry was looked for, except any that an order of spins or orbitals brings, so the crystal may be unstable against one.", "The hull is built from a list of measured and predicted phases of these elements, in the same method. Most of those were relaxed by a learned potential and then loosely by DFT, which in a few left the potential's cell as it was.", "A label such as K1 counts that element's sites, in the structure's order.", "The formation energy is relative to bcc K, bcc Na and Cl₂ molecules.", "Our list of phases has no other structure of this formula, so none was compared.", "The gap of a halide in r²SCAN+rVV10 is typically 25 to 35% too narrow, by our tests."], "structure": {"cell": {"a": 8.46, "c": 20.89}, "sites": [["K", "3a", 0, 0, 0], ["K", "3b", 0, 0, 0.5], ["K", "9d", 0.5, 0, 0.5], ["Na", "9e", 0.5, 0, 0], ["Cl", "6c", 0, 0, 0.2587], ["Cl", "18h", 0.1601, 0.8399, 0.5899]], "relaxed_in": "r²SCAN+rVV10", "before_relaxation": {"source": "a calculated one from the Alexandria database", "space_group": "R-3m", "cell": {"a": 8.646, "c": 21.294}, "sites": [["K", "3a", 0, 0, 0], ["K", "3b", 0, 0, 0.5], ["K", "9d", 0.5, 0, 0.5], ["Na", "9e", 0.5, 0, 0], ["Cl", "6c", 0, 0, 0.258], ["Cl", "18h", 0.1605, 0.8395, 0.5895]]}}, "values": {"formation_energy_eV_per_atom": -2.212, "energy_above_hull_meV_per_atom": 24, "cohesive_energy_eV_per_atom": 3.37, "band_gap_eV": 5.73, "gap_is_direct": true, "least_direct_gap_eV": 5.73, "density_g_per_cm3": 2.11, "volume_Å3_per_atom": 26.98, "magnetic_order": "none", "dimensions_of_bonding": 3, "is_polar": false, "nearest_neighbours_Å": {"Na–Cl": 2.88, "K–Cl": 3.0}, "neighbours": {"K1": "6 Cl at 3.00 Å [KCl₆ octahedron, angles 86 to 94°]", "K2": "6 Cl at 3.00 Å [KCl₆ octahedron, angles 85 to 95°]", "K3": "6 Cl (2 at 3.11 and 4 at 3.12 Å) [KCl₆ octahedron, angles 86 to 94°]", "Na": "6 Cl (4 at 2.88 and 2 at 2.90 Å) [NaCl₆ octahedron, angles 86 to 94°]", "Cl1": "3 Na at 2.90 Å and 3 K at 3.11 Å", "Cl2": "2 Na at 2.88 Å and 4 K (2 at 3.00 and 2 at 3.12 Å)"}, "lowest_mixture_of_other_formulas": [{"formula": "KCl", "space_group": "Fm-3m", "share_of_atoms": 0.625, "formation_energy_eV_per_atom": -2.288, "structure_is_from": "the Materials Project"}, {"formula": "NaCl", "space_group": "Fm-3m", "share_of_atoms": 0.375, "formation_energy_eV_per_atom": -2.147, "structure_is_from": "the Materials Project"}], "energy_above_that_mixture_meV_per_atom": 24}, "notes_on_the_results": {"notes": ["Through its 6 Cl, Na shares edges with 4 Na. That count leaves out K.", "The relaxed crystal is itself among the listed phases, one from Alexandria.", "No moments survive from a start with parallel spins.", "The band gap is direct, at Γ."], "on_the_method": {"known_error": "On compounds with a large volume per atom in our tests, it missed measured formation enthalpies by 0.06 eV per atom and volumes by 1.7% on average. Its competing phases and elements may have used any of our builds. Put on one zero, their energies agreed within 0.13 meV per atom in nine of ten, but about one magnetic run in fifty ended in another state."}}, "run_times": {"relaxation_and_ground_state": ["The learned potential PET-MAD, first guess at the structure, which DFT may not use (16 atoms): 10 s on 4 vCPUs (AMD EPYC).", "r²SCAN+rVV10 single point, 2 runs (16 atoms): 17 s (3×3×3 k-mesh, spin-polarised) and 34 s (98 k-points) on 4 vCPUs (Intel Xeon).", "r²SCAN+rVV10 relaxation (16 atoms, 3×3×3 k-mesh, 5 steps): 7 s on 16 vCPUs (Intel Xeon).", "r²SCAN+rVV10 single point with band energies (16 atoms, 3×3×3 k-mesh, bands at 35 k-points): 10 s on 16 vCPUs (Intel Xeon).", "r²SCAN+rVV10 single point with band energies (16 atoms, 3×3×3 k-mesh, bands at 3 k-points): 14 s on 4 vCPUs (Intel Xeon).", "Together these used 9.5 vCPU-minutes."]}}